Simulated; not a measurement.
{"formula": "PbSnTe2", "space_group": "P4/mmm", "property": "core-level shift in X-ray photoemission", "of": {"line": "Te 3d", "reference": "NiTe₂, in space group 164"}, "method": {"name": "r²SCAN without spin–orbit coupling, with a core electron taken out of one atom in a supercell of 32 atoms, and the valence electrons relaxed (ΔSCF). Our own script subtracts the reference crystal's result", "program": "VASP 6.6.1, with our DFT code and pydefect 0.10.1 for a charged supercell's images", "known_error": "In our tests on 31 lines of mostly covalent crystals with a gap and no oxygen or halogen, it missed the measured shifts by 0.3 eV on average, usually too high, and by about 0.9 in diamond, AlN and ZnS, while in ionic oxides most shifts were about 1 eV too high."}, "notes": ["The hole leaves the supercell charged. The screening part includes a correction of +0.06 eV for its periodic images, with the electrons' permittivity of 35.4 to 35.8 that our DFT code gives in r²SCAN.", "Counted from the valence band's top, as the known error's measurements of such crystals are too, a shift tells as much of that top as of the atom's charge. Counted from the Fermi level, as most spectra are, the line would lie higher by up to that top's real distance from the conduction band. The top is r²SCAN's, whose error differs between kinds of state, so a small shift between two crystals with unlike tops may be the functional's.", "If the valence band's top is mainly of the p states of Te, spin–orbit coupling would raise it, and the shift with it, by tenths of an eV.", "The sites of Te are numbered as the structure lists them, and a value without a site is the mean over its atoms.", "A positive shift is a higher binding energy than the reference's. The initial-state part is from the level's depth in the ground state, and the screening part is positive where the hole is screened less well than in the reference. Satellites, vibrations and surfaces are left out.", "The level's depth is from the crystal's own cell, and the screening part from two runs of the supercell with the same settings, with the hole and without. There the hole's atom is a species of its own, and the others may have softer PAW files.", "The reference was calculated at its measured structure.", "The remaining notes are on the crystal's structure and ground state.", "Without spin–orbit coupling, the gap in r²SCAN+rVV10 of a compound of Pb, Bi or Po can be far wider than the real one, as it is in PbTe and Bi₂Te₃.", "With spin–orbit coupling a gap in r²SCAN+rVV10 is usually too narrow, so it needn't be nearer the real one than the gap without."], "structure": {"cell": {"a": 4.537, "c": 6.414}, "sites": [["Pb", "1a", 0, 0, 0], ["Sn", "1d", 0.5, 0.5, 0.5], ["Te", "1b", 0, 0, 0.5], ["Te", "1c", 0.5, 0.5, 0]], "relaxed_in": "r²SCAN+rVV10", "starting_structure": "an ordered model of a disordered alloy, made by putting other elements into a structure from the Materials Project or the Crystallography Open Database and relaxing it with the learned potential PET-OMat"}, "values": {"binding_energy_from_the_valence_band_top_eV": 572.69, "binding_energy_shift_eV": 0.07, "initial_state_part_eV": -0.36, "screening_part_eV": 0.43, "binding_energy_from_the_valence_band_top_by_site_eV": {"Te1": 572.72, "Te2": 572.66}, "binding_energy_shift_by_site_eV": {"Te1": 0.1, "Te2": 0.04}, "initial_state_part_by_site_eV": {"Te1": -0.32, "Te2": -0.4}, "screening_part_by_site_eV": {"Te1": 0.42, "Te2": 0.44}, "counted_from": "the valence band's top", "reference_counted_from": "the Fermi level"}, "ground_state": {"method": "r²SCAN+rVV10", "program": "our DFT code", "energy_above_hull_meV_per_atom": 8, "magnetic_order": "none"}, "notes_on_the_results": {"notes": ["In r²SCAN, whose gaps are usually too narrow, the hole at Te1 and Te2 pulls an empty level down to the valence band, and 0.1 electrons fall into it. That makes the energy less sure than usual. If a real hole does so too, its line has satellites, and this is the energy of its best screened part."]}, "run_times": {"this_property": ["Our DFT code, r²SCAN DFPT permittivity and Born charges with their ground state (4 atoms, 256 k-points, 1,372-point k-mesh for the density and further k-points of its own for the field's response): 3.1 min on 4 vCPUs (AMD EPYC).", "pydefect, image-charge correction: 2 s on 4 vCPUs (AMD EPYC).", "Its runs, timed or not, include those on its reference."]}}